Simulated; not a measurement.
{"formula": "NaAlMo2O8", "space_group": "P-3m1", "property": "spin–orbit splittings at the band edges", "method": {"name": "r²SCAN with spin–orbit coupling", "program": "dft", "known_error": "In our tests on 11 semiconductors with no atom heavier than tellurium, r²SCAN's split-off energies were typically 5% under the measured ones (in Carrier and Wei, arXiv:cond-mat/0403409), while its gaps are usually too narrow, and its spin splittings have had only one test against measurement (Sakano et al., arXiv:1205.3005)."}, "notes": ["The bands, and so the gap, were made self-consistent with spin–orbit coupling, with no atom moved.", "The crystal has an inversion, which with time reversal keeps every level twofold, so no band's spins are split.", "Coordinates of k are in the reciprocal axes of the conventional cell.", "The remaining notes are on the crystal's structure and ground state.", "In a wide-gap oxide of Ti, V, Nb, Ta, Mo or W, the gap in r²SCAN is typically 0 to 15% below the measured edge of absorption, by our tests."], "caution": "The crystal's structure or ground state is in some doubt; see the notes after the results.", "structure": {"cell": {"a": 5.547, "c": 6.258}, "sites": [["Na", "1a", 0, 0, 0], ["Al", "1b", 0, 0, 0.5], ["Mo", "2d", "1/3", "2/3", 0.2324], ["O", "2d", "1/3", "2/3", 0.958], ["O", "6i", 0.1571, 0.8429, 0.3197]], "relaxed_in": "r²SCAN", "starting_structure": "a calculated one from the Alexandria database"}, "values": {"r²SCAN_gap_without_the_coupling_eV": 4.27, "r²SCAN_gap_with_the_coupling_eV": 4.27, "valence_top_at": "Γ", "conduction_bottom_at": "near k = (0, 0.33, 0.29)", "valence_spin_splitting_meV": 0, "valence_spin_splitting_coefficient_α_eV_Å": 0, "conduction_spin_splitting_meV": 0, "conduction_spin_splitting_coefficient_α_eV_Å": 0}, "measured": ["Measured on NaAl(MoO4)2 (monoclinic, C2/c): optical gap 4.5 eV (ceramic, diffuse reflectance)."], "ground_state": {"method": "r²SCAN", "program": "dft", "energy_above_hull_meV_per_atom": 8, "magnetic_order": "none"}, "notes_on_the_results": {"notes": ["Without the coupling, neither edge is a threefold level that lies clear of the other bands, so no split-off energy is given.", "The remaining notes are on the crystal's structure and ground state.", "The crystal lies 8 meV per atom above another structure of this formula, a measured one (COD 2201756) in space group C2/c."]}, "run_times": {"this_property": ["r²SCAN+SOC single point with band energies (12 atoms, 4×4×4 k-mesh, with a search for the band edges over many further k-points): 12 s on 16 vCPUs (Intel Xeon)."]}}